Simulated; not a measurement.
{"formula": "CoGaTeO6", "space_group": "P4_2nm", "property": "orbital make-up of the electronic states", "method": {"name": "r²SCAN+U (U = 2.3 eV on Co), with Löwdin's projections of the states", "program": "our DFT code", "known_error": "In our tests on eleven compounds of Cr to Ni, VASP's U, which acts on other orbitals than our DFT code's, gave the d states 1 to 9 points more of the valence edge, in one made the lowest empty state another band's, and moved the d states' centre up by up to 0.4 eV and the anion's p down by up to 0.6 in the five where those were compared, while another choice of orbitals often changes a share by 10 to 60% of itself."}, "notes": ["Our DFT code projects the states on free atoms' orbitals, made orthogonal by Löwdin's method, and our own script averages over energy, so counts and shares are approximate.", "A shell's centre is the mean energy of the middle 80% of its filled states, over all its element's atoms, and its marks are the means around their 10% and 90% points. Its count includes its share of the bonds, so a formally empty shell has one too.", "What a shell has below the lowest energy that is counted, as in the 2s bands of N, O and F, is left out, so its count can be short.", "Energies are from the valence-band top, and states are counted down to −12 eV, or −17 for Ga 4s and Te 5s. A shell may have gaps between its marks, so its centre is a mean and needn't be a level. Weight in a distant band can pull a mark far out, and the centre too.", "The U lowers the filled states of the shell that it acts on and raises the empty ones, so these figures depend on its size.", "The shares of the highest filled and the lowest empty state are means over any states that are degenerate with them. Those within 0.3 eV can differ, since a flatter band nearby can outweigh that state.", "The rest of the states lies in shells that aren't named, such as most elements' outer s, or in no orbital, as between the atoms. Most metals' empty p shells aren't projected on, so their neighbours' counts and shares take in part of that weight.", "These states are calculated without spin–orbit coupling, which would split Te 5p.", "The remaining notes are on the crystal's structure and ground state.", "In a compound of low-spin Fe, Co or Ni without moments, the gap in r²SCAN+U can be too wide as well as too narrow."], "structure": {"cell": {"a": 4.493, "c": 8.894}, "sites": [["Co", "2a", 0, 0, 0], ["Ga", "2a", 0, 0, 0.3315], ["Te", "2a", 0, 0, 0.6656], ["O", "4c", 0.1907, 0.1907, 0.8341], ["O", "4c", 0.1948, 0.1948, 0.1637], ["O", "4c", 0.1977, 0.1977, 0.5017]], "relaxed_in": "r²SCAN+U (U = 2.3 eV on Co)", "starting_structure": "a guess, made by putting other elements into another crystal's structure, and relaxing or resizing it with learned potentials"}, "values": {"filled_shells": {"Co 3d": {"electrons_per_atom": 7.1, "centre_eV": -2.3, "lower_mark_eV": -4.8, "upper_mark_eV": -0.5}, "Ga 4s": {"electrons_per_atom": 0.5, "centre_eV": -6.58, "lower_mark_eV": -9.0, "upper_mark_eV": -3.6}, "Ga 4p": {"electrons_per_atom": 0.7, "centre_eV": -4.6, "lower_mark_eV": -7.3, "upper_mark_eV": -2.1}, "Te 5s": {"electrons_per_atom": 0.7, "centre_eV": -10.15, "lower_mark_eV": -11.1, "upper_mark_eV": -7.2}, "Te 5p": {"electrons_per_atom": 1.3, "centre_eV": -5.95, "lower_mark_eV": -7.3, "upper_mark_eV": -3.2}, "O 2p": {"electrons_per_atom": 5.0, "centre_eV": -3.15, "lower_mark_eV": -6.6, "upper_mark_eV": -0.8}}, "shares_within_0.3_eV_of_the_valence_band_top_percent": {"O 2p": 70, "Co 3d": 29, "the rest": 1}, "shares_within_0.3_eV_of_the_conduction_band_bottom_percent": {"Co 3d": 60, "O 2p": 18, "Te 5s": 9, "Ga 4p": 1, "Te 5p": 1, "Ga 4s": 1, "the rest": 10}, "shares_of_the_highest_filled_state_percent": {"O 2p": 65, "Co 3d": 34, "the rest": 1}, "shares_of_the_lowest_empty_state_percent": {"Co 3d": 57, "O 2p": 17, "Te 5s": 11, "Ga 4p": 2, "the rest": 11}}, "ground_state": {"method": "r²SCAN+U", "program": "our DFT code", "energy_above_hull_meV_per_atom": 1, "magnetic_order": "none"}, "run_times": {"this_property": ["Our DFT code, r²SCAN+U single point with density of states (18 atoms, 108 k-points, 1,183-point k-mesh for the density of states): 29 s on 16 vCPUs (AMD EPYC)."]}}